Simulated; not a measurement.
{"formula": "La2RhPd3Sn2", "space_group": "P3m1", "property": "orbital make-up of the electronic states", "method": {"name": "r²SCAN, with Löwdin's projections of the states", "program": "our DFT code", "known_error": "In our tests on 61 crystals, our DFT code and VASP agreed within 0.05 eV on a centre and 1 point on a share nine times in ten, but another choice of orbitals often changes a share by 10 to 60% of itself, and typically moves a centre by 0.1 eV, or by 0.3 for an early metal's d and 0.7 for a metal's p."}, "notes": ["Our DFT code projects the states on free atoms' orbitals, made orthogonal by Löwdin's method, and our own script averages over energy, so counts and shares are approximate.", "A shell's centre is the mean energy of the middle 80% of its filled states, over all its element's atoms, and its marks are the means around their 10% and 90% points. Its count includes its share of the bonds, so a formally empty shell has one too.", "Energies are from the Fermi level, and states are counted down to −12 eV, or −17 for La 5d, Sn 5s and Sn 5p. A shell may have gaps between its marks, so its centre is a mean and needn't be a level. Weight in a distant band can pull a mark far out, and the centre too.", "Densities of states are of both spins, and are converged to about 5%, except beside narrow peaks and in dips. Those at the Fermi level are averaged over about 0.1 eV, so beside a steep edge they take in its tail.", "The rest of the states lies in shells that aren't named, such as most elements' outer s, or in no orbital, as between the atoms. Most metals' empty p shells aren't projected on, so their neighbours' counts and shares take in part of that weight.", "The d shell of La is wide enough to take in part of the neighbours' states, so its weight in the filled states and at the Fermi level can be too high.", "The f shell of La is empty in the free atom, so its count is mixed in from other states, and its weight in the filled states and at the Fermi level depends much on the projection.", "These states are calculated without spin–orbit coupling, which would split Sn 5p."], "structure": {"cell": {"a": 4.618, "c": 9.493}, "sites": [["La", "1a", 0, 0, 0], ["La", "1b", "1/3", "2/3", 0.4908], ["Rh", "1a", 0, 0, 0.3119], ["Pd", "1a", 0, 0, 0.6758], ["Pd", "1b", "1/3", "2/3", 0.1701], ["Pd", "1b", "1/3", "2/3", 0.8219], ["Sn", "1c", "2/3", "1/3", 0.2566], ["Sn", "1c", "2/3", "1/3", 0.749]], "relaxed_in": "r²SCAN", "starting_structure": "a calculated one from the Open Quantum Materials Database"}, "values": {"filled_shells": {"La 5d": {"electrons_per_atom": 2.0, "centre_eV": -2.51, "lower_mark_eV": -6.0, "upper_mark_eV": -0.4}, "La 4f": {"electrons_per_atom": 0.2, "centre_eV": -2.11, "lower_mark_eV": -4.1, "upper_mark_eV": -0.3}, "Rh 4d": {"electrons_per_atom": 8.4, "centre_eV": -2.21, "lower_mark_eV": -4.0, "upper_mark_eV": -1.1}, "Pd 4d": {"electrons_per_atom": 9.3, "centre_eV": -3.24, "lower_mark_eV": -4.5, "upper_mark_eV": -2.0}, "Sn 5s": {"electrons_per_atom": 1.3, "centre_eV": -7.93, "lower_mark_eV": -8.7, "upper_mark_eV": -3.2}, "Sn 5p": {"electrons_per_atom": 2.7, "centre_eV": -2.9, "lower_mark_eV": -4.9, "upper_mark_eV": -0.4}}, "states_at_the_fermi_level_per_eV_per_atom": 0.62, "mean_states_per_eV_per_atom_in_ranges_from_the_fermi_level": {"−1.5 to 0 eV": 0.58, "−0.3 to 0 eV": 0.56, "0 to 0.3 eV": 0.61, "0 to 1.5 eV": 0.55}, "shares_at_the_fermi_level_percent": {"Sn 5p": 33, "La 5d": 24, "Pd 4d": 16, "Rh 4d": 10, "La 4f": 3, "Sn 5s": 1, "the rest": 12}, "states_at_the_fermi_level_per_eV_per_atom_of_its_element": {"La 5d": 0.6, "La 4f": 0.077, "Rh 4d": 0.51, "Pd 4d": 0.27, "Sn 5s": 0.028, "Sn 5p": 0.81}}, "ground_state": {"method": "r²SCAN", "program": "our DFT code", "energy_above_hull_meV_per_atom": 37, "magnetic_order": "none"}, "notes_on_the_results": {"notes": ["Within 1.5 eV of the Fermi level the density of states, per eV and atom and averaged over about 0.1 eV, is highest (1.01) at the lower end of that range. Within 1.5 eV of the Fermi level it is lowest (0.20) at the upper end of that range."]}, "run_times": {"this_property": ["Our DFT code, r²SCAN single point with density of states (8 atoms, 324 k-points, 2,023-point k-mesh for the density of states): 35 s on 16 vCPUs (AMD EPYC)."]}}